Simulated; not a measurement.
{"formula": "BaGe3", "space_group": "P6_3/mmc", "property": "barrier to an atom's migration", "of": {"atom": "Ge", "mechanism": "vacancy", "path": "the easiest"}, "method": {"name": "r²SCAN in a supercell, on paths from nudged elastic bands in the learned potential PET-MAD", "program": "The DFT code, with UPET 0.3.1 and ASE 3.30 for the paths", "known_error": "For vacancies in eight pure metals in our tests, plain r²SCAN missed measured barriers by 0.12 eV on average."}, "notes": ["The barrier is the least energy, above the lowest form of one isolated vacancy, at which the hops that were found join into an endless path. The energy to make the vacancy, its binding to other defects, and zero-point motion are left out.", "The supercell has 48 atoms and repeats every 11.9 Å, with the crystal's lattice held. The vacancy is neutral, since the crystal is a metal.", "The potential's own figures come from structures that the learned potential PET-MAD relaxed and DFT didn't. The potential was trained on r²SCAN.", "Only hops between Ge's own sites were tried, though in an alloy a path through another element's may be lower.", "The search follows a limited number of forms and hops, and can miss a lower path.", "Fixed settings of the search for hops, unless a run says otherwise: BFGS relaxes the defect's forms to 0.015 eV/Å or for 150 steps, whichever comes first. Each hop is first relaxed halfway along, in up to 5 of the roomiest ways past the atoms in between. Only hops that may bear on a barrier, and a few more, get a band, by one of those ways. Another way gets one only if its middle lies below that band's top, so a lower way can be missed. A band starts with 5 to 9 images between its ends, and has springs of 1 eV/Å² and the improved tangent. FIRE moves it to 0.3 eV/Å or for 25 steps, and then, with its top image climbing and looser limits for the others, to 0.04 eV/Å or for 80 steps. A band that passes a resting place is split there. A top image that hasn't settled is then moved on its own, by BFGS. A hop is given up if its ends relax to other places, if over 0.12 eV/Å is left on its top image, or if an atom jumps over 2.2 Å between images. In a larger cell BFGS relaxes each form and saddle to 0.01 eV/Å or for 110 steps, with a saddle kept from moving along its unstable mode, or along its band if none is found. It counts as lost there if its fastest atom's distance to one of its 4 nearest neighbours changes by over 0.3 Å. Any band still running 120 minutes into the search is stopped, and so is any relaxation at 180 minutes.", "Fixed settings of the denser bands in PET-MAD: up to 12 hops that still have no saddle, and may decide the easiest path or the barrier that was asked for, get such bands from two starts, and keep the lower. Those have 7 to 35 images between their ends, whatever number the run has set, and springs of 5 eV/Å². FIRE moves them whole for up to 250 steps, and only then do their top images climb, by BFGS. They are given up 220 minutes into the search, and in this potential the search's other two limits on time are 180 minutes longer than usual.", "Fixed settings of DFT's correction of a hop: it takes up to 10 quasi-Newton steps, which start from the potential's force constants and move no atom over 0.2 Å. They end once the next is predicted to change the energy by under 0.02 eV, or 0.06 after the last that is allowed, and that change is added. A saddle whose first forces reach 0.15 eV/Å (rms) is also tested by a step off it, if any step is left."], "caution": "Some of these results are doubtful; see the notes after them.", "structure": {"cell": {"a": 6.849, "c": 5.131}, "sites": [["Ba", "2c", "1/3", "2/3", 0.25], ["Ge", "6h", 0.8746, 0.7492, 0.25]], "relaxed_in": "r²SCAN", "starting_structure": "a calculated one from the Materials Project"}, "values": {"barrier_eV": 0.21, "path_crosses_the_crystal": "along c", "hops_calculated_in_DFT": [{"between": "two Ge sites", "length_Å": 2.97, "saddle_above_the_lowest_form_eV": 0.21}], "neighbours_of_the_moving_atom": {"at_the_limiting_saddle": "4 Ge at 2.52 to 2.89 Å and 2 Ba at 3.35 Å", "nearest_other_atom_there": "Ge at 3.55 Å", "nearest_Ge_there_had_they_not_moved": "2.33 to 3.17 Å", "nearest_Ge_when_it_is_on_its_lattice_site": "6 at 2.58 to 2.97 Å"}, "by_the_learned_potential_alone": {"barrier_without_size_correction_eV": 0.53, "energies_along_the_limiting_hop_without_size_correction_eV": [0.09, 0.14, 0.31, 0.53, 0.24, 0.11, 0.01], "limiting_hop_bows_by_Å": 0.2}}, "ground_state": {"method": "r²SCAN", "program": "dft", "energy_above_hull_meV_per_atom": 83, "magnetic_order": "none"}, "notes_on_the_results": {"notes": ["In PET-MAD the perfect supercell is slightly unstable: relaxed from small random shifts, its atoms end up to 0.22 Å from their sites, and its energy falls by 1.4 meV per atom, or 0.07 eV in all. The hops are those of the distorted supercell, with one of each kind standing for the rest, though sites that should be alike differ by 0.09 eV.", "The barrier isn't corrected for the strain between the defect and its periodic copies, which is often worth 0.1 eV. The potential's correction, from a cell of 288 atoms (20.8 Å), wasn't applied, since the potential misses r²SCAN's energy for a form or saddle here by over 0.2 eV. The potential's own barrier is about the same in both cells, at 0.53 and 0.56 eV.", "On the potential's vacancy and saddle, r²SCAN found forces of 0.10 eV/Å (rms). Relaxing them in r²SCAN moved atoms by up to 0.19 Å. That took 1 step for the vacancy and 1 step for the saddle.", "Of 6 candidate hops, the potential has a finished band for 5. With no correction for the cell's size, it has the limiting hop's top at 0.53 eV. The lowest hops that this calculation left to the potential are one of 2.58 Å along a, with its top at 0.57 eV; one of 4.27 Å along a, at 1.24 eV; one of 3.93 Å along ⟨1 −1 2⟩, at 1.42 eV. Those with no finished band include one of 5.20 Å along ⟨2 −1 2⟩, whose roughly relaxed middle lies at 2.05 eV.", "Joining hops into one network in all three directions takes 1.52 eV with a size correction, by a calculation that rests partly on structures which only the potential relaxed.", "In the supercell the potential has 0.53 eV for the saddle that limits its own easiest path, and on the same structures, with no atom moved, a second potential, PET-OMat, has 0.25 eV.", "The remaining notes are on the crystal's structure and ground state.", "Learned potentials relaxed some other structures of this formula and put them higher, and DFT didn't calculate them, so one may still be lower."]}, "run_times": {"this_property": ["The learned potential PET-MAD, relaxations and nudged elastic bands for a vacancy's hops, then single points of the smaller cell in PET-OMat (47 atoms, at least 5 paths, minima and saddles relaxed again with 287 atoms): 7.6 min on 16 vCPUs (AMD EPYC).", "The learned potential PET-MAD, finite-difference Hessian to precondition DFT's steps, 2 runs (47 atoms): 28 to 36 s each on 4 vCPUs.", "r²SCAN single point, 4 runs (47 atoms, 4×4×4 k-mesh): 3.0 to 4.9 min each on 16 vCPUs (Intel Xeon), summing to 16 min.", "Together these used 6.2 vCPU-hours."]}}